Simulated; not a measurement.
{"formula": "CaScIn", "space_group": "P6_3/mmc", "property": "relaxed structure and formation energy", "method": {"name": "r²SCAN", "program": "dft", "known_error": "On alloys and other crystals with few anions or none in our tests, it missed measured formation enthalpies by 0.05 eV per atom and volumes by 1.5% on average. Its competing phases and elements may have used any of our builds. Put on one zero, their energies agreed within 0.13 meV per atom in nine of ten, but about one magnetic run in fifty ended in another state."}, "notes": ["A learned potential took the relaxation's first steps, and DFT finished it. No distortion of lower symmetry was looked for, except any that an order of spins or orbitals brings, so the crystal may be unstable against one.", "The hull is built from a list of measured and predicted phases of these elements, in the same method. Most of those were relaxed by a learned potential and then loosely by DFT, which in a few left the potential's cell as it was.", "In our tests the cohesive energies of 22 transition metals missed by 0.4 eV per atom on average, and a compound carries its elements' errors in proportion.", "The states at the Fermi level are averaged over about 0.1 eV.", "The formation energy is relative to fcc Ca, hcp Sc (ferromagnetic in r²SCAN, unlike the real metal; the moments lower that metal by about 40 meV per Sc atom) and tetragonal In.", "Our list of phases has no other structure of this formula, so none was compared."], "values": {"formation_energy_eV_per_atom": -0.417, "energy_above_hull_meV_per_atom": 55, "cohesive_energy_eV_per_atom": 3.25, "band_gap_eV": 0.0, "states_at_fermi_level_per_eV_per_atom": 0.16, "unenhanced_sommerfeld_coefficient_mJ_per_K2_per_mol_of_atoms": 0.37, "density_g_per_cm3": 4.16, "volume_Å3_per_atom": 26.57, "magnetic_order": "none", "dimensions_of_bonding": 3, "is_polar": false, "nearest_neighbours_Å": {"Sc–In": 2.99, "Ca–Ca": 3.42}, "neighbours": {"Ca": "2 Ca at 3.42 Å, 6 Sc at 3.45 Å and 6 In at 3.45 Å", "Sc": "5 In (3 at 2.99 and 2 at 3.42 Å) and 6 Ca at 3.45 Å", "In": "5 Sc (3 at 2.99 and 2 at 3.42 Å) and 6 Ca at 3.45 Å"}, "lowest_mixture_of_other_formulas": [{"formula": "Ca2In", "space_group": "Pnma", "share_of_atoms": 0.5, "formation_energy_eV_per_atom": -0.468, "structure_is_from": "the Materials Project"}, {"formula": "Sc2In", "space_group": "P6_3/mmc", "share_of_atoms": 0.5, "formation_energy_eV_per_atom": -0.477, "structure_is_from": "the Materials Project"}], "energy_above_that_mixture_meV_per_atom": 55}, "structure": {"cell": {"a": 5.185, "c": 6.848}, "sites": [["Ca", "2a", 0, 0, 0], ["Sc", "2c", "1/3", "2/3", 0.25], ["In", "2d", "1/3", "2/3", 0.75]], "relaxed_in": "r²SCAN", "before_relaxation": {"source": "a calculated one from the Alexandria database", "space_group": "P6_3/mmc", "cell": {"a": 5.211, "c": 6.818}, "sites": [["Ca", "2a", 0, 0, 0], ["Sc", "2c", "1/3", "2/3", 0.25], ["In", "2d", "1/3", "2/3", 0.75]]}}, "notes_on_the_results": {"notes": ["No lower state came from starting with parallel spins.", "It has no gap, as the valence and conduction bands overlap, by at least 0.48 eV."]}, "run_times": {"relaxation_and_ground_state": ["The learned potential PET-MAD, first guess at the structure, which DFT may not use (6 atoms): 9 s on 4 vCPUs (AMD EPYC).", "r²SCAN single point, 5 runs (6 atoms): from 6 s (245 k-points, light settings) to 10 s (800 k-points) on 4 vCPUs (AMD EPYC), summing to 44 s.", "r²SCAN relaxation (6 atoms, 294 k-points, 4 steps): 10 s on 4 vCPUs (AMD EPYC).", "r²SCAN single point with band energies, 3 runs (6 atoms, 384 k-points): from 8 s (bands at 25 k-points) to 26 s (bands at 39 k-points) on 4 vCPUs, summing to 46 s.", "r²SCAN single point with band energies (6 atoms, 384 k-points, bands at 372 k-points): 9 s on 16 vCPUs (AMD EPYC).", "Together these used 9.7 vCPU-minutes."]}}